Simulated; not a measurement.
{"material": "amorphous Ga₀.₆Ta₀.₄O₁.₆₃N₀.₁₈ on 4H-SiC", "family": "amorphous insulators on GaN and silicon carbide", "design": {"channel": "4H-SiC", "host": "Ga", "guest": "Ta", "share": 0.4, "nitrogen": 0.1}, "what": "one periodic stack of amorphous Ga₀.₆Ta₀.₄O₁.₆₃N₀.₁₈ and 4H-SiC(0001), with two interfaces", "formula": "Ga23Ta15C120H24N8O72Si120", "method": "Quenched from the melt with the learned potential PET-MAD, and partly relaxed in r²SCAN with the channel's inner planes held. The barriers use this stack's line-up, HSE06 edges for the channel, and dielectric-dependent PBE0 edges for the vibrating glass. The channel is two mirrored halves, whose backs are capped with hydrogen and face each other across a gap.", "check_against_measurements": {"summary": "Barriers for holes were compared with 18 photoemission values from three groups, mostly of simple oxides on GaN. A change of insulator within one group's values was 0.63 eV off, against 1.03 eV for predicting no change, but among the metal oxides alone it was hardly better than predicting no change. Barriers for electrons failed the same check (1.6 eV off, no better than no change), and oxynitrides, the interface's own dipole and the other properties are unchecked.", "properties": {"barrier for holes": {"bar": "missed, with an error in a change of 0.63 eV, where 0.5 was allowed and predicting no change gives 1.03", "least_change_taken_as_resolved": "0.65 eV"}}, "failed": {"barrier for electrons": "an error in a change of 1.63 eV, against a bar of 0.50 and 1.60 for predicting no change"}}, "known_limit": "Against 12 measured cases on GaN and SiC, ten of this method's conduction edges were within about 0.8 eV, as often high as low. MgO's was about 3 eV too low, and that of an oxide of Al and Ti 1.5 eV too high. So a change in the barrier for electrons between insulators was no better than predicting none.", "caveats": ["By our own rule, a cell is partly crystallised if its cations' strongest Bragg peak is over half a perfect crystal's. Glassy ones have 0.15 to 0.4 of it, and some lie between.", "The hybrid's gaps of these glasses can miss those of real films by about 2 eV either way. Silica's is 9.9 eV against a measured 8.9 (Afanas'ev and Stesmans, 2000), and MgO's barriers on GaN are 2.3 eV for holes and 0.1 for electrons, against a measured 1.2 and 2.8 (Supardan and colleagues, 2019)."], "quench_ps": 13.8, "partly_crystallised": false, "strongest_bragg_peak_of_the_cations": 0.296, "barriers_ev": {"electrons": -0.073, "holes": 2.186}, "r2scan_gap_at_one_k_point_ev": 1.922, "largest_force_left_ev_angstrom": 0.447, "structure_from_learned_potential": {"lattice_angstrom": [[9.228, 5.328, 0.0], [-9.228, 5.328, 0.0], [0.0, 0.0, 45.452]], "sites_fractional": [["Si", 0.0017, 0.499, 0.6026], ["Si", 0.1667, 0.8343, 0.604], ["Si", 1.0, 0.0002, 0.6022], ["Si", 0.1671, 0.3331, 0.6022], ["Si", 0.3332, 0.6656, 0.603], ["Si", 0.3334, 0.1669, 0.6018], ["Si", 0.4998, 0.4984, 0.6037], ["Si", 0.6622, 0.8292, 0.6034], ["Si", 0.4998, 0.0034, 0.6039], ["Si", 0.6691, 0.332, 0.6016], ["Si", 0.8334, 0.6668, 0.6033], ["Si", 0.8356, 0.1656, 0.6031], ["C", 0.1674, 0.6674, 0.5896], ["C", 0.333, 0.0003, 0.5891], ["C", 0.1671, 0.1671, 0.5886], ["C", 0.3342, 0.4997, 0.589], ["C", 0.4982, 0.8344, 0.5899], ["C", 0.5017, 0.3338, 0.5892], ["C", 0.665, 0.6647, 0.5894], ["C", 0.8306, 0.9969, 0.5896], ["C", 0.6688, 0.1652, 0.589], ["C", 0.835, 0.5004, 0.5891], ["C", 0.0005, 0.8337, 0.5894], ["C", 0.0005, 0.3317, 0.5885], ["Si", 0.1669, 0.667, 0.5479], ["Si", 0.3331, 0.9998, 0.5477], ["Si", 0.1667, 0.1667, 0.5473], ["Si", 0.3335, 0.5, 0.5476], ["Si", 0.4995, 0.8336, 0.548], ["Si", 0.5004, 0.3338, 0.5475], ["Si", 0.6662, 0.6662, 0.5479], ["Si", 0.8324, 0.9993, 0.5478], ["Si", 0.6671, 0.1662, 0.5476], ["Si", 0.8337, 0.5002, 0.5476], ["Si", 0.0002, 0.8334, 0.5478], ["Si", 0.9999, 0.333, 0.5474], ["C", 0.1667, 0.5, 0.5338], ["C", 0.3333, 0.8333, 0.5338], ["C", 0.1667, 1.0, 0.5338], ["C", 0.3333, 0.3333, 0.5338], ["C", 0.5, 0.6667, 0.5338], ["C", 0.5, 0.1667, 0.5338], ["C", 0.6667, 0.5, 0.5338], ["C", 0.8333, 0.8333, 0.5338], ["C", 0.6667, 1.0, 0.5338], ["C", 0.8333, 0.3333, 0.5338], ["C", 0.0, 0.6667, 0.5338], ["C", 0.0, 0.1667, 0.5338], ["Si", 0.1667, 0.5, 0.4921], ["Si", 0.3333, 0.8333, 0.4921], ["Si", 0.1667, 1.0, 0.4921], ["Si", 0.3333, 0.3333, 0.4921], ["Si", 0.5, 0.6667, 0.4921], ["Si", 0.5, 0.1667, 0.4921], ["Si", 0.6667, 0.5, 0.4921], ["Si", 0.8333, 0.8333, 0.4921], ["Si", 0.6667, 1.0, 0.4921], ["Si", 0.8333, 0.3333, 0.4921], ["Si", 0.0, 0.6667, 0.4921], ["Si", 0.0, 0.1667, 0.4921], ["C", 0.1667, 0.6667, 0.4783], ["C", 0.3333, 0.0, 0.4783], ["C", 0.1667, 0.1667, 0.4783], ["C", 0.3333, 0.5, 0.4783], ["C", 0.5, 0.8333, 0.4783], ["C", 0.5, 0.3333, 0.4783], ["C", 0.6667, 0.6667, 0.4783], ["C", 0.8333, 0.0, 0.4783], ["C", 0.6667, 0.1667, 0.4783], ["C", 0.8333, 0.5, 0.4783], ["C", 0.0, 0.8333, 0.4783], ["C", 0.0, 0.3333, 0.4783], ["Si", 0.1667, 0.6667, 0.4367], ["Si", 0.3333, 0.0, 0.4367], ["Si", 0.1667, 0.1667, 0.4367], ["Si", 0.3333, 0.5, 0.4367], ["Si", 0.5, 0.8333, 0.4367], ["Si", 0.5, 0.3333, 0.4367], ["Si", 0.6667, 0.6667, 0.4367], ["Si", 0.8333, 0.0, 0.4367], ["Si", 0.6667, 0.1667, 0.4367], ["Si", 0.8333, 0.5, 0.4367], ["Si", 0.0, 0.8333, 0.4367], ["Si", 0.0, 0.3333, 0.4367], ["C", 1.0, 0.5, 0.423], ["C", 0.1667, 0.8333, 0.423], ["C", 0.0, 0.0, 0.423], ["C", 0.1667, 0.3333, 0.423], ["C", 0.3333, 0.6667, 0.423], ["C", 0.3333, 0.1667, 0.423], ["C", 0.5, 0.5, 0.423], ["C", 0.6667, 0.8333, 0.423], ["C", 0.5, 1.0, 0.423], ["C", 0.6667, 0.3333, 0.423], ["C", 0.8333, 0.6667, 0.423], ["C", 0.8333, 0.1667, 0.423], ["Si", 1.0, 0.5, 0.3813], ["Si", 0.1667, 0.8333, 0.3813], ["Si", 0.0, 0.0, 0.3813], ["Si", 0.1667, 0.3333, 0.3813], ["Si", 0.3333, 0.6667, 0.3813], ["Si", 0.3333, 0.1667, 0.3813], ["Si", 0.5, 0.5, 0.3813], ["Si", 0.6667, 0.8333, 0.3813], ["Si", 0.5, 1.0, 0.3813], ["Si", 0.6667, 0.3333, 0.3813], ["Si", 0.8333, 0.6667, 0.3813], ["Si", 0.8333, 0.1667, 0.3813], ["C", 0.1667, 0.6667, 0.3675], ["C", 0.3333, 0.0, 0.3675], ["C", 0.1667, 0.1667, 0.3675], ["C", 0.3333, 0.5, 0.3675], ["C", 0.5, 0.8333, 0.3675], ["C", 0.5, 0.3333, 0.3675], ["C", 0.6667, 0.6667, 0.3675], ["C", 0.8333, 0.0, 0.3675], ["C", 0.6667, 0.1667, 0.3675], ["C", 0.8333, 0.5, 0.3675], ["C", 0.0, 0.8333, 0.3675], ["C", 0.0, 0.3333, 0.3675], ["H", 0.1667, 0.6667, 0.3439], ["H", 0.3333, 0.0, 0.3439], ["H", 0.1667, 0.1667, 0.3439], ["H", 0.3333, 0.5, 0.3439], ["H", 0.5, 0.8333, 0.3439], ["H", 0.5, 0.3333, 0.3439], ["H", 0.6667, 0.6667, 0.3439], ["H", 0.8333, 0.0, 0.3439], ["H", 0.6667, 0.1667, 0.3439], ["H", 0.8333, 0.5, 0.3439], ["H", 0.0, 0.8333, 0.3439], ["H", 0.0, 0.3333, 0.3439], ["Si", 0.0019, 0.5114, 0.9997], ["Si", 0.1679, 0.8404, 0.0002], ["Si", 0.9989, 0.0058, 0.0008], ["Si", 0.1657, 0.343, 0.9992], ["Si", 0.335, 0.6746, 0.0004], ["Si", 0.3391, 0.1786, 0.9963], ["Si", 0.4995, 0.5059, 0.9997], ["Si", 0.6696, 0.8434, 0.0002], ["Si", 0.4997, 0.0017, 0.0002], ["Si", 0.6684, 0.3378, 0.9989], ["Si", 0.833, 0.672, 0.9978], ["Si", 0.8362, 0.1739, 0.0011], ["C", 0.1684, 0.6747, 0.0142], ["C", 0.3343, 0.0081, 0.0127], ["C", 0.1686, 0.1739, 0.0122], ["C", 0.3326, 0.5048, 0.0139], ["C", 0.5019, 0.8378, 0.0145], ["C", 0.5021, 0.34, 0.0132], ["C", 0.6678, 0.6734, 0.0127], ["C", 0.8353, 0.0071, 0.0148], ["C", 0.668, 0.1703, 0.0139], ["C", 0.8339, 0.5071, 0.0132], ["C", 0.9991, 0.838, 0.0132], ["C", 0.001, 0.3418, 0.0138], ["Si", 0.1669, 0.6681, 0.0554], ["Si", 0.3336, 0.0021, 0.0546], ["Si", 0.1678, 0.1683, 0.0546], ["Si", 0.333, 0.5003, 0.0552], ["Si", 0.5004, 0.8339, 0.0555], ["Si", 0.5, 0.334, 0.0547], ["Si", 0.667, 0.6675, 0.0548], ["Si", 0.8335, 0.0011, 0.0558], ["Si", 0.6669, 0.1673, 0.0552], ["Si", 0.8332, 0.5014, 0.0548], ["Si", 0.9996, 0.8337, 0.055], ["Si", 0.0003, 0.3349, 0.0553], ["C", 0.1667, 0.5, 0.0691], ["C", 0.3333, 0.8333, 0.0691], ["C", 0.1667, 1.0, 0.0691], ["C", 0.3333, 0.3333, 0.0691], ["C", 0.5, 0.6667, 0.0691], ["C", 0.5, 0.1667, 0.0691], ["C", 0.6667, 0.5, 0.0691], ["C", 0.8333, 0.8333, 0.0691], ["C", 0.6667, 1.0, 0.0691], ["C", 0.8333, 0.3333, 0.0691], ["C", 0.0, 0.6667, 0.0691], ["C", 0.0, 0.1667, 0.0691], ["Si", 0.1667, 0.5, 0.1108], ["Si", 0.3333, 0.8333, 0.1108], ["Si", 0.1667, 1.0, 0.1108], ["Si", 0.3333, 0.3333, 0.1108], ["Si", 0.5, 0.6667, 0.1108], ["Si", 0.5, 0.1667, 0.1108], ["Si", 0.6667, 0.5, 0.1108], ["Si", 0.8333, 0.8333, 0.1108], ["Si", 0.6667, 1.0, 0.1108], ["Si", 0.8333, 0.3333, 0.1108], ["Si", 0.0, 0.6667, 0.1108], ["Si", 0.0, 0.1667, 0.1108], ["C", 0.1667, 0.6667, 0.1247], ["C", 0.3333, 0.0, 0.1247], ["C", 0.1667, 0.1667, 0.1247], ["C", 0.3333, 0.5, 0.1247], ["C", 0.5, 0.8333, 0.1247], ["C", 0.5, 0.3333, 0.1247], ["C", 0.6667, 0.6667, 0.1247], ["C", 0.8333, 0.0, 0.1247], ["C", 0.6667, 0.1667, 0.1247], ["C", 0.8333, 0.5, 0.1247], ["C", 0.0, 0.8333, 0.1247], ["C", 0.0, 0.3333, 0.1247], ["Si", 0.1667, 0.6667, 0.1662], ["Si", 0.3333, 0.0, 0.1662], ["Si", 0.1667, 0.1667, 0.1662], ["Si", 0.3333, 0.5, 0.1662], ["Si", 0.5, 0.8333, 0.1662], ["Si", 0.5, 0.3333, 0.1662], ["Si", 0.6667, 0.6667, 0.1662], ["Si", 0.8333, 0.0, 0.1662], ["Si", 0.6667, 0.1667, 0.1662], ["Si", 0.8333, 0.5, 0.1662], ["Si", 0.0, 0.8333, 0.1662], ["Si", 0.0, 0.3333, 0.1662], ["C", 1.0, 0.5, 0.1799], ["C", 0.1667, 0.8333, 0.1799], ["C", 0.0, 0.0, 0.1799], ["C", 0.1667, 0.3333, 0.1799], ["C", 0.3333, 0.6667, 0.1799], ["C", 0.3333, 0.1667, 0.1799], ["C", 0.5, 0.5, 0.1799], ["C", 0.6667, 0.8333, 0.1799], ["C", 0.5, 1.0, 0.1799], ["C", 0.6667, 0.3333, 0.1799], ["C", 0.8333, 0.6667, 0.1799], ["C", 0.8333, 0.1667, 0.1799], ["Si", 1.0, 0.5, 0.2216], ["Si", 0.1667, 0.8333, 0.2216], ["Si", 0.0, 0.0, 0.2216], ["Si", 0.1667, 0.3333, 0.2216], ["Si", 0.3333, 0.6667, 0.2216], ["Si", 0.3333, 0.1667, 0.2216], ["Si", 0.5, 0.5, 0.2216], ["Si", 0.6667, 0.8333, 0.2216], ["Si", 0.5, 1.0, 0.2216], ["Si", 0.6667, 0.3333, 0.2216], ["Si", 0.8333, 0.6667, 0.2216], ["Si", 0.8333, 0.1667, 0.2216], ["C", 0.1667, 0.6667, 0.2355], ["C", 0.3333, 0.0, 0.2355], ["C", 0.1667, 0.1667, 0.2355], ["C", 0.3333, 0.5, 0.2355], ["C", 0.5, 0.8333, 0.2355], ["C", 0.5, 0.3333, 0.2355], ["C", 0.6667, 0.6667, 0.2355], ["C", 0.8333, 0.0, 0.2355], ["C", 0.6667, 0.1667, 0.2355], ["C", 0.8333, 0.5, 0.2355], ["C", 0.0, 0.8333, 0.2355], ["C", 0.0, 0.3333, 0.2355], ["H", 0.1667, 0.6667, 0.259], ["H", 0.3333, 0.0, 0.259], ["H", 0.1667, 0.1667, 0.259], ["H", 0.3333, 0.5, 0.259], ["H", 0.5, 0.8333, 0.259], ["H", 0.5, 0.3333, 0.259], ["H", 0.6667, 0.6667, 0.259], ["H", 0.8333, 0.0, 0.259], ["H", 0.6667, 0.1667, 0.259], ["H", 0.8333, 0.5, 0.259], ["H", 0.0, 0.8333, 0.259], ["H", 0.0, 0.3333, 0.259], ["N", 0.01, 0.4877, 0.6401], ["Ta", 0.8245, 0.3412, 0.6644], ["O", 0.7238, 0.0753, 0.9152], ["O", 0.7702, 0.5587, 0.8546], ["O", 0.5733, 0.8662, 0.7532], ["O", 0.2522, 0.9356, 0.7971], ["O", 0.0076, 0.433, 0.7383], ["O", 0.6779, 0.3223, 0.6378], ["O", 0.7177, 0.1128, 0.7875], ["O", 0.1802, 0.9658, 0.906], ["O", 0.8246, 0.417, 0.8071], ["O", 0.4777, 0.4098, 0.8463], ["O", 0.2582, 0.5499, 0.8494], ["Ga", 0.339, 0.5278, 0.9466], ["O", 0.5616, 0.7037, 0.8622], ["Ta", 0.9442, 0.738, 0.854], ["O", 0.3715, 0.5771, 0.7861], ["O", 0.6392, 0.8105, 0.6392], ["Ga", 0.3492, 0.1496, 0.7242], ["O", 0.7488, 0.341, 0.753], ["O", 0.3168, 0.2964, 0.8925], ["Ta", 0.1122, 0.7906, 0.9244], ["O", 0.864, 0.9758, 0.8013], ["O", 0.5012, 0.0182, 0.6395], ["Ga", 0.3527, 0.3339, 0.6656], ["Ta", 0.1714, 0.1193, 0.8803], ["Ga", 0.9718, 0.9122, 0.7213], ["O", 0.4114, 0.8907, 0.8618], ["O", 0.8348, 0.6696, 0.6383], ["O", 0.211, 0.7087, 0.9083], ["O", 0.4969, 0.8167, 0.6944], ["Ga", 0.5222, 0.3343, 0.9379], ["Ga", 0.839, 0.2677, 0.7272], ["O", 0.8764, 0.1266, 0.7413], ["Ga", 0.4372, 0.4396, 0.7811], ["O", 0.2964, 0.7903, 0.7499], ["O", 0.4708, 0.8741, 0.8113], ["Ta", 0.7754, 0.2231, 0.8222], ["O", 0.262, 0.3269, 0.8013], ["Ga", 0.8124, 0.6458, 0.6772], ["N", 0.3399, 0.1973, 0.9582], ["Ta", 0.4696, 0.5168, 0.8826], ["O", 0.8469, 0.1796, 0.964], ["Ga", 0.2526, 0.7007, 0.8698], ["O", 0.9317, 0.6963, 0.9034], ["O", 0.7294, 0.1971, 0.6939], ["Ta", 0.3824, 0.0088, 0.8271], ["Ga", 0.7602, 0.6569, 0.9255], ["O", 0.2861, 0.0711, 0.8521], ["Ta", 0.0019, 0.1412, 0.6684], ["O", 0.1609, 0.9952, 0.7378], ["Ga", 0.9904, 0.3631, 0.944], ["O", 0.5671, 0.2079, 0.9108], ["O", 0.6954, 0.8756, 0.9646], ["Ta", 0.1645, 0.5073, 0.6668], ["O", 0.3427, 0.5022, 0.6828], ["O", 0.1099, 0.7249, 0.8516], ["N", 0.5417, 0.1982, 0.8108], ["O", 0.7433, 0.0402, 0.8463], ["Ga", 0.6202, 0.145, 0.945], ["O", 0.0087, 0.5196, 0.9639], ["O", 0.9664, 0.9243, 0.8636], ["O", 0.339, 0.1771, 0.6381], ["Ta", 0.9475, 0.4982, 0.7701], ["Ga", 0.92, 0.0373, 0.8387], ["O", 0.8224, 0.4848, 0.6866], ["Ga", 0.5623, 0.2321, 0.768], ["O", 0.1797, 0.1976, 0.6857], ["O", 0.9026, 0.9978, 0.6955], ["O", 0.8512, 0.1747, 0.6396], ["O", 0.9305, 0.3674, 0.9071], ["Ga", 0.4277, 0.1013, 0.6636], ["O", 0.8293, 0.8383, 0.7515], ["O", 0.0344, 0.1146, 0.9136], ["Ta", 0.1846, 0.438, 0.8152], ["O", 0.6594, 0.6639, 0.6896], ["Ga", 0.5623, 0.8622, 0.8476], ["O", 0.9767, 0.2928, 0.8196], ["O", 0.1695, 0.3321, 0.6387], ["O", 0.0934, 0.1894, 0.8515], ["O", 0.3519, 0.5566, 0.907], ["Ta", 0.8266, 0.9941, 0.9344], ["Ga", 0.1535, 0.8061, 0.6782], ["O", 0.3385, 0.6768, 0.965], ["O", 0.0014, 0.0191, 0.6378], ["O", 0.1595, 0.8364, 0.9641], ["Ga", 0.4386, 0.9077, 0.7216], ["O", 0.1708, 0.6512, 0.6898], ["Ga", 0.7465, 0.259, 0.8954], ["O", 0.3316, 0.6511, 0.6396], ["Ta", 0.5201, 0.6892, 0.6707], ["O", 0.9933, 0.0177, 0.9642], ["O", 0.7099, 0.2798, 0.8565], ["O", 0.1174, 0.5456, 0.7932], ["Ta", 0.6355, 0.417, 0.8278], ["O", 0.4912, 0.4935, 0.6401], ["O", 0.9857, 0.7899, 0.694], ["N", 0.1595, 0.3522, 0.9592], ["Ga", 0.1632, 0.8479, 0.762], ["O", 0.0066, 0.3264, 0.684], ["N", 0.5933, 0.5017, 0.9102], ["Ta", 0.7684, 0.9819, 0.7671], ["O", 0.1739, 0.845, 0.6393], ["O", 0.3268, 0.959, 0.693], ["Ga", 0.8192, 0.6971, 0.7798], ["O", 0.4986, 0.9874, 0.9648], ["O", 0.7784, 0.833, 0.9129], ["Ga", 0.4102, 0.7606, 0.7777], ["O", 0.8412, 0.6836, 0.9619], ["N", 0.9736, 0.683, 0.7605], ["O", 0.9173, 0.7644, 0.8151], ["N", 0.6389, 0.5277, 0.793], ["O", 0.4914, 0.5098, 0.9636], ["N", 0.6644, 0.3258, 0.962], ["Ga", 0.1656, 0.1808, 0.9465], ["O", 0.4749, 0.0838, 0.7399], ["O", 0.4338, 0.2993, 0.7544], ["O", 0.446, 0.25, 0.6894]]}, "structure_after_r2scan": {"lattice_angstrom": [[9.228, 5.328, 0.0], [-9.228, 5.328, 0.0], [0.0, 0.0, 45.452]], "sites_fractional": [["Si", 0.0007, 0.4962, 0.6029], ["Si", 0.1669, 0.8322, 0.6035], ["Si", 0.9997, 0.9973, 0.6018], ["Si", 0.1662, 0.3301, 0.6019], ["Si", 0.3326, 0.6625, 0.603], ["Si", 0.3331, 0.1646, 0.6017], ["Si", 0.4994, 0.4955, 0.6035], ["Si", 0.6622, 0.8263, 0.6032], ["Si", 0.4997, 0.0001, 0.6037], ["Si", 0.6692, 0.3296, 0.6018], ["Si", 0.8331, 0.6636, 0.6033], ["Si", 0.8353, 0.1629, 0.6028], ["C", 0.1671, 0.665, 0.5898], ["C", 0.3331, 0.9983, 0.5891], ["C", 0.1669, 0.1647, 0.5885], ["C", 0.3339, 0.4972, 0.5891], ["C", 0.4981, 0.8316, 0.5901], ["C", 0.5017, 0.3313, 0.5894], ["C", 0.6653, 0.6624, 0.5895], ["C", 0.8302, 0.9944, 0.5896], ["C", 0.6682, 0.1629, 0.589], ["C", 0.8345, 0.4979, 0.5891], ["C", 0.0, 0.8309, 0.5894], ["C", 0.0, 0.3299, 0.5885], ["Si", 0.1667, 0.6664, 0.5479], ["Si", 0.3332, 0.9996, 0.5476], ["Si", 0.1667, 0.1663, 0.5472], ["Si", 0.3335, 0.4996, 0.5476], ["Si", 0.4994, 0.8331, 0.548], ["Si", 0.5006, 0.3334, 0.5475], ["Si", 0.6662, 0.6657, 0.5478], ["Si", 0.8322, 0.9987, 0.5477], ["Si", 0.6671, 0.1657, 0.5476], ["Si", 0.8337, 0.4997, 0.5476], ["Si", 0.0, 0.8328, 0.5477], ["Si", 0.9998, 0.3327, 0.5474], ["C", 0.1667, 0.5, 0.5338], ["C", 0.3333, 0.8333, 0.5338], ["C", 0.1667, 1.0, 0.5338], ["C", 0.3333, 0.3333, 0.5338], ["C", 0.5, 0.6667, 0.5338], ["C", 0.5, 0.1667, 0.5338], ["C", 0.6667, 0.5, 0.5338], ["C", 0.8333, 0.8333, 0.5338], ["C", 0.6667, 1.0, 0.5338], ["C", 0.8333, 0.3333, 0.5338], ["C", 0.0, 0.6667, 0.5338], ["C", 0.0, 0.1667, 0.5338], ["Si", 0.1667, 0.5, 0.4921], ["Si", 0.3333, 0.8333, 0.4921], ["Si", 0.1667, 1.0, 0.4921], ["Si", 0.3333, 0.3333, 0.4921], ["Si", 0.5, 0.6667, 0.4921], ["Si", 0.5, 0.1667, 0.4921], ["Si", 0.6667, 0.5, 0.4921], ["Si", 0.8333, 0.8333, 0.4921], ["Si", 0.6667, 1.0, 0.4921], ["Si", 0.8333, 0.3333, 0.4921], ["Si", 0.0, 0.6667, 0.4921], ["Si", 0.0, 0.1667, 0.4921], ["C", 0.1667, 0.6667, 0.4783], ["C", 0.3333, 0.0, 0.4783], ["C", 0.1667, 0.1667, 0.4783], ["C", 0.3333, 0.5, 0.4783], ["C", 0.5, 0.8333, 0.4783], ["C", 0.5, 0.3333, 0.4783], ["C", 0.6667, 0.6667, 0.4783], ["C", 0.8333, 0.0, 0.4783], ["C", 0.6667, 0.1667, 0.4783], ["C", 0.8333, 0.5, 0.4783], ["C", 0.0, 0.8333, 0.4783], ["C", 0.0, 0.3333, 0.4783], ["Si", 0.1667, 0.6667, 0.4367], ["Si", 0.3333, 0.0, 0.4367], ["Si", 0.1667, 0.1667, 0.4367], ["Si", 0.3333, 0.5, 0.4367], ["Si", 0.5, 0.8333, 0.4367], ["Si", 0.5, 0.3333, 0.4367], ["Si", 0.6667, 0.6667, 0.4367], ["Si", 0.8333, 0.0, 0.4367], ["Si", 0.6667, 0.1667, 0.4367], ["Si", 0.8333, 0.5, 0.4367], ["Si", 0.0, 0.8333, 0.4367], ["Si", 0.0, 0.3333, 0.4367], ["C", 1.0, 0.5, 0.423], ["C", 0.1667, 0.8333, 0.423], ["C", 0.0, 0.0, 0.423], ["C", 0.1667, 0.3333, 0.423], ["C", 0.3333, 0.6667, 0.423], ["C", 0.3333, 0.1667, 0.423], ["C", 0.5, 0.5, 0.423], ["C", 0.6667, 0.8333, 0.423], ["C", 0.5, 1.0, 0.423], ["C", 0.6667, 0.3333, 0.423], ["C", 0.8333, 0.6667, 0.423], ["C", 0.8333, 0.1667, 0.423], ["Si", 1.0, 0.5, 0.3813], ["Si", 0.1667, 0.8333, 0.3813], ["Si", 0.0, 0.0, 0.3813], ["Si", 0.1667, 0.3333, 0.3813], ["Si", 0.3333, 0.6667, 0.3813], ["Si", 0.3333, 0.1667, 0.3813], ["Si", 0.5, 0.5, 0.3813], ["Si", 0.6667, 0.8333, 0.3813], ["Si", 0.5, 1.0, 0.3813], ["Si", 0.6667, 0.3333, 0.3813], ["Si", 0.8333, 0.6667, 0.3813], ["Si", 0.8333, 0.1667, 0.3813], ["C", 0.1667, 0.6667, 0.3675], ["C", 0.3333, 0.0, 0.3675], ["C", 0.1667, 0.1667, 0.3675], ["C", 0.3333, 0.5, 0.3675], ["C", 0.5, 0.8333, 0.3675], ["C", 0.5, 0.3333, 0.3675], ["C", 0.6667, 0.6667, 0.3675], ["C", 0.8333, 0.0, 0.3675], ["C", 0.6667, 0.1667, 0.3675], ["C", 0.8333, 0.5, 0.3675], ["C", 0.0, 0.8333, 0.3675], ["C", 0.0, 0.3333, 0.3675], ["H", 0.1667, 0.6667, 0.3439], ["H", 0.3333, 0.0, 0.3439], ["H", 0.1667, 0.1667, 0.3439], ["H", 0.3333, 0.5, 0.3439], ["H", 0.5, 0.8333, 0.3439], ["H", 0.5, 0.3333, 0.3439], ["H", 0.6667, 0.6667, 0.3439], ["H", 0.8333, 0.0, 0.3439], ["H", 0.6667, 0.1667, 0.3439], ["H", 0.8333, 0.5, 0.3439], ["H", 0.0, 0.8333, 0.3439], ["H", 0.0, 0.3333, 0.3439], ["Si", 0.0008, 0.5093, 0.0], ["Si", 0.1682, 0.8386, 0.0019], ["Si", 0.9965, 0.0029, 0.0014], ["Si", 0.1652, 0.3385, 0.999], ["Si", 0.3341, 0.6713, 0.0004], ["Si", 0.3353, 0.1732, 0.9969], ["Si", 0.4993, 0.5057, 0.9995], ["Si", 0.668, 0.8399, 0.0009], ["Si", 0.4984, 0.9989, 0.001], ["Si", 0.6653, 0.3377, 0.9996], ["Si", 0.8346, 0.67, 0.9987], ["Si", 0.8328, 0.1714, 0.0015], ["C", 0.1675, 0.6712, 0.0145], ["C", 0.3344, 0.0063, 0.0134], ["C", 0.1665, 0.1706, 0.0124], ["C", 0.3315, 0.5018, 0.0137], ["C", 0.5002, 0.8346, 0.0147], ["C", 0.499, 0.3383, 0.0132], ["C", 0.6684, 0.6711, 0.0127], ["C", 0.8334, 0.0055, 0.0149], ["C", 0.6662, 0.1697, 0.0143], ["C", 0.8335, 0.5047, 0.0135], ["C", 0.9986, 0.8367, 0.0137], ["C", 0.0004, 0.3396, 0.0131], ["Si", 0.1668, 0.6671, 0.0556], ["Si", 0.3338, 0.0018, 0.0551], ["Si", 0.1675, 0.1678, 0.0548], ["Si", 0.3327, 0.4996, 0.0552], ["Si", 0.5, 0.8332, 0.0557], ["Si", 0.4994, 0.3338, 0.0548], ["Si", 0.667, 0.6669, 0.0549], ["Si", 0.833, 0.0009, 0.056], ["Si", 0.6666, 0.1671, 0.0554], ["Si", 0.8332, 0.501, 0.0551], ["Si", 0.9991, 0.8334, 0.0554], ["Si", 0.0003, 0.3346, 0.0552], ["C", 0.1667, 0.5, 0.0691], ["C", 0.3333, 0.8333, 0.0691], ["C", 0.1667, 1.0, 0.0691], ["C", 0.3333, 0.3333, 0.0691], ["C", 0.5, 0.6667, 0.0691], ["C", 0.5, 0.1667, 0.0691], ["C", 0.6667, 0.5, 0.0691], ["C", 0.8333, 0.8333, 0.0691], ["C", 0.6667, 1.0, 0.0691], ["C", 0.8333, 0.3333, 0.0691], ["C", 0.0, 0.6667, 0.0691], ["C", 0.0, 0.1667, 0.0691], ["Si", 0.1667, 0.5, 0.1108], ["Si", 0.3333, 0.8333, 0.1108], ["Si", 0.1667, 1.0, 0.1108], ["Si", 0.3333, 0.3333, 0.1108], ["Si", 0.5, 0.6667, 0.1108], ["Si", 0.5, 0.1667, 0.1108], ["Si", 0.6667, 0.5, 0.1108], ["Si", 0.8333, 0.8333, 0.1108], ["Si", 0.6667, 1.0, 0.1108], ["Si", 0.8333, 0.3333, 0.1108], ["Si", 0.0, 0.6667, 0.1108], ["Si", 0.0, 0.1667, 0.1108], ["C", 0.1667, 0.6667, 0.1247], ["C", 0.3333, 0.0, 0.1247], ["C", 0.1667, 0.1667, 0.1247], ["C", 0.3333, 0.5, 0.1247], ["C", 0.5, 0.8333, 0.1247], ["C", 0.5, 0.3333, 0.1247], ["C", 0.6667, 0.6667, 0.1247], ["C", 0.8333, 0.0, 0.1247], ["C", 0.6667, 0.1667, 0.1247], ["C", 0.8333, 0.5, 0.1247], ["C", 0.0, 0.8333, 0.1247], ["C", 0.0, 0.3333, 0.1247], ["Si", 0.1667, 0.6667, 0.1662], ["Si", 0.3333, 0.0, 0.1662], ["Si", 0.1667, 0.1667, 0.1662], ["Si", 0.3333, 0.5, 0.1662], ["Si", 0.5, 0.8333, 0.1662], ["Si", 0.5, 0.3333, 0.1662], ["Si", 0.6667, 0.6667, 0.1662], ["Si", 0.8333, 0.0, 0.1662], ["Si", 0.6667, 0.1667, 0.1662], ["Si", 0.8333, 0.5, 0.1662], ["Si", 0.0, 0.8333, 0.1662], ["Si", 0.0, 0.3333, 0.1662], ["C", 1.0, 0.5, 0.1799], ["C", 0.1667, 0.8333, 0.1799], ["C", 0.0, 0.0, 0.1799], ["C", 0.1667, 0.3333, 0.1799], ["C", 0.3333, 0.6667, 0.1799], ["C", 0.3333, 0.1667, 0.1799], ["C", 0.5, 0.5, 0.1799], ["C", 0.6667, 0.8333, 0.1799], ["C", 0.5, 1.0, 0.1799], ["C", 0.6667, 0.3333, 0.1799], ["C", 0.8333, 0.6667, 0.1799], ["C", 0.8333, 0.1667, 0.1799], ["Si", 1.0, 0.5, 0.2216], ["Si", 0.1667, 0.8333, 0.2216], ["Si", 0.0, 0.0, 0.2216], ["Si", 0.1667, 0.3333, 0.2216], ["Si", 0.3333, 0.6667, 0.2216], ["Si", 0.3333, 0.1667, 0.2216], ["Si", 0.5, 0.5, 0.2216], ["Si", 0.6667, 0.8333, 0.2216], ["Si", 0.5, 1.0, 0.2216], ["Si", 0.6667, 0.3333, 0.2216], ["Si", 0.8333, 0.6667, 0.2216], ["Si", 0.8333, 0.1667, 0.2216], ["C", 0.1667, 0.6667, 0.2355], ["C", 0.3333, 0.0, 0.2355], ["C", 0.1667, 0.1667, 0.2355], ["C", 0.3333, 0.5, 0.2355], ["C", 0.5, 0.8333, 0.2355], ["C", 0.5, 0.3333, 0.2355], ["C", 0.6667, 0.6667, 0.2355], ["C", 0.8333, 0.0, 0.2355], ["C", 0.6667, 0.1667, 0.2355], ["C", 0.8333, 0.5, 0.2355], ["C", 0.0, 0.8333, 0.2355], ["C", 0.0, 0.3333, 0.2355], ["H", 0.1667, 0.6667, 0.259], ["H", 0.3333, 0.0, 0.259], ["H", 0.1667, 0.1667, 0.259], ["H", 0.3333, 0.5, 0.259], ["H", 0.5, 0.8333, 0.259], ["H", 0.5, 0.3333, 0.259], ["H", 0.6667, 0.6667, 0.259], ["H", 0.8333, 0.0, 0.259], ["H", 0.6667, 0.1667, 0.259], ["H", 0.8333, 0.5, 0.259], ["H", 0.0, 0.8333, 0.259], ["H", 0.0, 0.3333, 0.259], ["N", 0.0091, 0.4838, 0.6407], ["Ta", 0.8226, 0.3315, 0.6649], ["O", 0.7311, 0.0426, 0.9127], ["O", 0.7593, 0.4594, 0.8602], ["O", 0.5544, 0.8009, 0.7539], ["O", 0.233, 0.8823, 0.7995], ["O", 0.9905, 0.391, 0.7417], ["O", 0.6806, 0.3198, 0.638], ["O", 0.718, 0.0424, 0.7919], ["O", 0.1285, 0.8924, 0.9099], ["O", 0.8151, 0.346, 0.8099], ["O", 0.4719, 0.3433, 0.8492], ["O", 0.2555, 0.48, 0.8515], ["Ga", 0.3375, 0.5222, 0.9459], ["O", 0.5456, 0.6331, 0.8596], ["Ta", 0.9318, 0.6434, 0.8626], ["O", 0.3598, 0.527, 0.7859], ["O", 0.6393, 0.8035, 0.6392], ["Ga", 0.3471, 0.1169, 0.7245], ["O", 0.7328, 0.2936, 0.7565], ["O", 0.2793, 0.2391, 0.8909], ["Ta", 0.0684, 0.7245, 0.9327], ["O", 0.8091, 0.8419, 0.8016], ["O", 0.501, 0.0113, 0.6396], ["Ga", 0.3523, 0.3225, 0.6662], ["Ta", 0.143, 0.0426, 0.8809], ["Ga", 0.9774, 0.9, 0.7195], ["O", 0.398, 0.8184, 0.8645], ["O", 0.8359, 0.6627, 0.6384], ["O", 0.181, 0.662, 0.9159], ["O", 0.49, 0.7957, 0.6945], ["Ga", 0.5061, 0.2952, 0.9371], ["Ga", 0.8202, 0.2296, 0.7289], ["O", 0.8348, 0.0735, 0.7412], ["Ga", 0.4359, 0.3947, 0.7833], ["O", 0.2811, 0.7527, 0.7503], ["O", 0.4462, 0.8122, 0.812], ["Ta", 0.7837, 0.1577, 0.825], ["O", 0.2647, 0.2824, 0.8046], ["Ga", 0.8071, 0.6303, 0.6769], ["N", 0.3294, 0.1852, 0.9585], ["Ta", 0.4348, 0.4517, 0.8806], ["O", 0.8355, 0.1787, 0.9638], ["Ga", 0.2529, 0.6345, 0.8808], ["O", 0.8921, 0.618, 0.9079], ["O", 0.7292, 0.1849, 0.6936], ["Ta", 0.3662, 0.9441, 0.829], ["Ga", 0.7279, 0.6072, 0.9282], ["O", 0.2733, 0.9987, 0.857], ["Ta", 0.0005, 0.1341, 0.6677], ["O", 0.1574, 0.9642, 0.7388], ["Ga", 0.9912, 0.356, 0.944], ["O", 0.5762, 0.1834, 0.9134], ["O", 0.6906, 0.8648, 0.9653], ["Ta", 0.1635, 0.4974, 0.6666], ["O", 0.3405, 0.4892, 0.6828], ["O", 0.0981, 0.6325, 0.8601], ["N", 0.52, 0.1337, 0.812], ["O", 0.7334, 0.9599, 0.8466], ["Ga", 0.6435, 0.1522, 0.9496], ["O", 0.0054, 0.5179, 0.9633], ["O", 0.9417, 0.8317, 0.868], ["O", 0.3384, 0.1722, 0.6382], ["Ta", 0.9321, 0.4553, 0.7739], ["Ga", 0.882, 0.9152, 0.8393], ["O", 0.8178, 0.4715, 0.688], ["Ga", 0.5459, 0.179, 0.7703], ["O", 0.1776, 0.1899, 0.6851], ["O", 0.9088, 0.9902, 0.695], ["O", 0.8507, 0.1695, 0.6395], ["O", 0.9266, 0.3437, 0.907], ["Ga", 0.4153, 0.0826, 0.6628], ["O", 0.8369, 0.8153, 0.7476], ["O", 0.021, 0.0736, 0.9129], ["Ta", 0.1844, 0.3944, 0.8155], ["O", 0.6546, 0.648, 0.6894], ["Ga", 0.5429, 0.7941, 0.8472], ["O", 0.9836, 0.2391, 0.8224], ["O", 0.1667, 0.3266, 0.6386], ["O", 0.0574, 0.0768, 0.8484], ["O", 0.3364, 0.5372, 0.9048], ["Ta", 0.8195, 0.9573, 0.9332], ["Ga", 0.1454, 0.7858, 0.6765], ["O", 0.3354, 0.6685, 0.965], ["O", 0.0011, 0.0122, 0.6376], ["O", 0.1617, 0.8311, 0.9663], ["Ga", 0.4093, 0.8673, 0.7199], ["O", 0.1733, 0.6413, 0.6909], ["Ga", 0.7446, 0.2142, 0.8957], ["O", 0.3298, 0.6441, 0.6397], ["Ta", 0.5188, 0.6749, 0.6695], ["O", 0.9871, 0.012, 0.9648], ["O", 0.6884, 0.1883, 0.8573], ["O", 0.1068, 0.5017, 0.7953], ["Ta", 0.6259, 0.3484, 0.83], ["O", 0.4903, 0.4884, 0.6403], ["O", 0.9827, 0.7718, 0.6931], ["N", 0.1575, 0.3431, 0.9583], ["Ga", 0.1443, 0.8066, 0.7631], ["O", 0.0064, 0.3195, 0.6842], ["N", 0.5588, 0.458, 0.9105], ["Ta", 0.7459, 0.9142, 0.7649], ["O", 0.1789, 0.8455, 0.6391], ["O", 0.3158, 0.9401, 0.6928], ["Ga", 0.8131, 0.6639, 0.789], ["O", 0.5039, 0.9905, 0.9656], ["O", 0.7572, 0.7859, 0.9147], ["Ga", 0.3866, 0.7069, 0.7771], ["O", 0.8496, 0.6755, 0.9618], ["N", 0.9568, 0.643, 0.7659], ["O", 0.91, 0.6722, 0.8234], ["N", 0.6328, 0.4734, 0.7973], ["O", 0.4951, 0.5174, 0.9633], ["N", 0.6616, 0.3294, 0.9625], ["Ga", 0.157, 0.1666, 0.9447], ["O", 0.4682, 0.0435, 0.7396], ["O", 0.4258, 0.2542, 0.7562], ["O", 0.438, 0.2274, 0.6903]]}, "definitions": "The barrier for holes is the channel's valence edge less the insulator's, and that for electrons is the insulator's conduction edge less the channel's. By our own rule, the glass's valence edge passes over one filled level for every 20 anions, which in oxides usually puts it 0.2 to 0.7 eV under the highest, and with nitrogen can put it further. Its conduction edge passes over up to as many empty levels that are spread over fewer than ten atoms.", "run_times": ["r²SCAN and HSE06 on the channel's crystal (8 atoms): 8 s on 16 vCPUs (Intel Xeon).", "melt, quench and vibrations of the glass with PET-MAD, 6 runs (112 atoms): 1,549 to 3,136 s each on 4 vCPUs (AMD EPYC).", "r²SCAN relaxation of the glass in the DFT code, 6 runs (112 atoms): 292 to 611 s each on 16 vCPUs (Intel Xeon).", "levels of the glass in the DFT code, once with HSE06 and twice with dielectric-dependent PBE0, 6 runs (112 atoms): 520 to 586 s each on 16 vCPUs (Intel Xeon).", "melt and quench of the insulator on the channel with PET-MAD, 10 runs (286 atoms): 770 to 1,953 s each on 16 vCPUs (AMD EPYC, Intel Xeon).", "r²SCAN relaxation of the stack in the DFT code, 10 runs (382 atoms): 213 to 625 s each on 16 vCPUs (Intel Xeon)."]}